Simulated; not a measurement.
{"formula": "Mn2Ge3O8", "space_group": "C2/m", "property": "orbital make-up of the electronic states", "method": {"name": "r²SCAN+U (U = 1.7 eV on Mn), with Löwdin's projections of the states", "program": "our DFT code", "known_error": "In our tests on eleven compounds of Cr to Ni, VASP's U, which acts on other orbitals than our DFT code's, gave the d states 1 to 9 points more of the valence edge, in one made the lowest empty state another band's, and moved the d states' centre up by up to 0.4 eV and the anion's p down by up to 0.6 in the five where those were compared, while another choice of orbitals often changes a share by 10 to 60% of itself."}, "notes": ["Our DFT code projects the states on free atoms' orbitals, made orthogonal by Löwdin's method, and our own script averages over energy, so counts and shares are approximate.", "A shell's centre is the mean energy of the middle 80% of its filled states, over all its element's atoms, and its marks are the means around their 10% and 90% points. Its count includes its share of the bonds, so a formally empty shell has one too.", "What a shell has below the lowest energy that is counted, as in the 2s bands of N, O and F, is left out, so its count can be short.", "Energies are from the valence-band top, and states are counted down to −12 eV, or −17 for Ge 4s. A shell may have gaps between its marks, so its centre is a mean and needn't be a level. Weight in a distant band can pull a mark far out, and the centre too.", "The U lowers the filled states of the shell that it acts on and raises the empty ones, so these figures depend on its size.", "The shares of the highest filled and the lowest empty state are means over any states that are degenerate with them. Those within 0.3 eV can differ, since a flatter band nearby can outweigh that state.", "The remaining notes are on the crystal's structure and ground state.", "In our tests on oxides of divalent Mn or Ni, the gap in r²SCAN with a U was mostly too narrow, by up to 1.8 eV.", "r²SCAN+U can choose the wrong magnetic order, or give one to a crystal that really has none."], "caution": "Some of these results are doubtful; see the notes after them.", "structure": {"cell": {"a": 10.498, "b": 5.771, "c": 4.881, "beta": 109.36}, "sites": [["Mn", "4i", 0.2809, 0, 0.8461], ["Ge", "2a", 0, 0, 0], ["Ge", "4h", 0, 0.2629, 0.5], ["O", "4i", 0.1007, 0, 0.4046], ["O", "4i", 0.3935, 0, 0.5618], ["O", "8j", 0.1067, 0.2236, 0.8926]], "relaxed_in": "r²SCAN+U (U = 1.7 eV on Mn)", "starting_structure": "a calculated one from the Alexandria database"}, "values": {"filled_shells": {"Mn 3d": {"electrons_per_atom": 5.2, "centre_eV": -2.32, "lower_mark_eV": -4.7, "upper_mark_eV": -0.6}, "Ge 4s": {"electrons_per_atom": 0.6, "centre_eV": -8.76, "lower_mark_eV": -9.6, "upper_mark_eV": -6.6}, "Ge 4p": {"electrons_per_atom": 0.9, "centre_eV": -5.76, "lower_mark_eV": -7.1, "upper_mark_eV": -3.6}, "O 2p": {"electrons_per_atom": 5.1, "centre_eV": -4.01, "lower_mark_eV": -7.4, "upper_mark_eV": -1.7}}, "shares_within_0.3_eV_of_the_valence_band_top_percent": {"O 2p": 54, "Mn 3d": 44, "Ge 4p": 1, "the rest": 1}, "shares_within_0.3_eV_of_the_conduction_band_bottom_percent": {"Ge 4s": 29, "O 2p": 10, "Mn 3d": 3, "Ge 4p": 1, "the rest": 57}, "shares_of_the_highest_filled_state_percent": {"O 2p": 58, "Mn 3d": 41, "the rest": 1}, "shares_of_the_lowest_empty_state_percent": {"Ge 4s": 29, "O 2p": 7, "Mn 3d": 3, "the rest": 61}}, "ground_state": {"method": "r²SCAN+U", "program": "our DFT code", "energy_above_hull_meV_per_atom": 4, "magnetic_order": "antiferromagnetic"}, "notes_on_the_results": {"notes": ["The rest of the states lies in shells that aren't named, such as most elements' outer s, or in no orbital, as between the atoms. At the conduction-band bottom it is so large that the named shells are a poor description. Most metals' empty p shells aren't projected on, so their neighbours' counts and shares take in part of that weight."]}, "run_times": {"this_property": ["Our DFT code, r²SCAN+U single point with density of states (26 atoms, 75 k-points, 726-point k-mesh for the density of states, spin-polarised): 97 s on 16 vCPUs (AMD EPYC)."]}}